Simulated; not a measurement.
{"formula": "ScTaPt6", "space_group": "P4/mmm", "property": "relaxed structure and formation energy", "method": {"name": "r²SCAN", "program": "our DFT code", "known_error": "On alloys and other crystals with few anions or none in our tests, it missed measured formation enthalpies by 0.05 eV per atom and volumes by 1.5% on average. Its competing phases and elements may have used one too. Put on one zero, their energies agreed within 0.13 meV per atom in nine of ten, but about one magnetic run in fifty ended in another state."}, "notes": ["A learned potential took the relaxation's first steps, and DFT finished it. No distortion of lower symmetry was looked for, except any that an order of spins or orbitals brings, so the crystal may be unstable against one.", "The values with spin–orbit coupling rest on a further run, with no atom moved. All the others leave it out. In our tests on six compounds, our DFT code and VASP differed by 0.01 eV per atom on average in the coupling's effect on the formation energy.", "The hull is built from a list of measured and predicted phases of these elements, in the same method. Most of those were relaxed by a learned potential and then loosely by DFT, which in a few left the potential's cell as it was.", "In our tests the cohesive energies of 22 transition metals missed by 0.4 eV per atom on average, and a compound carries its elements' errors in proportion.", "The states at the Fermi level are averaged over about 0.1 eV.", "A label such as Pt1 counts that element's sites, in the structure's order.", "The formation energy is relative to hcp Sc (ferromagnetic in r²SCAN, unlike the real metal; the moments lower that metal by about 40 meV per Sc atom), bcc Ta and fcc Pt.", "Our list of phases has no other structure of this formula, so none was compared."], "structure": {"cell": {"a": 3.974, "c": 7.958}, "sites": [["Sc", "1a", 0, 0, 0], ["Ta", "1b", 0, 0, 0.5], ["Pt", "1c", 0.5, 0.5, 0], ["Pt", "1d", 0.5, 0.5, 0.5], ["Pt", "4i", 0, 0.5, 0.2571]], "relaxed_in": "r²SCAN", "before_relaxation": {"source": "a calculated one from the Alexandria database", "space_group": "P4/mmm", "cell": {"a": 4.006, "c": 8.006}, "sites": [["Sc", "1a", 0, 0, 0], ["Ta", "1b", 0, 0, 0.5], ["Pt", "1c", 0.5, 0.5, 0], ["Pt", "1d", 0.5, 0.5, 0.5], ["Pt", "4i", 0, 0.5, 0.257]]}}, "values": {"formation_energy_eV_per_atom": -0.953, "energy_above_hull_meV_per_atom": 6, "cohesive_energy_eV_per_atom": 6.71, "band_gap_eV": 0.0, "states_at_fermi_level_per_eV_per_atom": 0.1, "unenhanced_sommerfeld_coefficient_mJ_per_K2_per_mol_of_atoms": 0.22, "density_g_per_cm3": 18.45, "volume_Å3_per_atom": 15.71, "magnetic_order": "none", "formation_energy_with_spin_orbit_eV_per_atom": -0.929, "band_gap_with_spin_orbit_eV": 0.0, "states_at_fermi_level_with_spin_orbit_per_eV_per_atom": 0.09, "dimensions_of_bonding": 3, "is_polar": false, "nearest_neighbours_Å": {"Pt–Pt": 2.77, "Ta–Pt": 2.77, "Sc–Pt": 2.81}, "neighbours": {"Sc": "12 Pt (4 at 2.81 and 8 at 2.85 Å) [cuboctahedron]", "Ta": "12 Pt (8 at 2.77 and 4 at 2.81 Å) [cuboctahedron]", "Pt1": "4 Sc at 2.81 Å and 8 Pt at 2.85 Å [cuboctahedron]", "Pt2": "8 Pt at 2.77 Å and 4 Ta at 2.81 Å [cuboctahedron]", "Pt3": "2 Ta at 2.77 Å, 8 Pt (2 at 2.77, 4 at 2.81 and 2 at 2.85 Å) and 2 Sc at 2.85 Å [cuboctahedron]"}, "shortest_distances_of_other_pairs_Å": {"Sc–Sc": 3.97, "Ta–Ta": 3.97, "Sc–Ta": 3.98}, "lowest_mixture_of_other_formulas": [{"formula": "Sc2TaPt9", "space_group": "P4/mmm", "share_of_atoms": 0.75, "formation_energy_eV_per_atom": -1.023, "structure_is_from": "Alexandria"}, {"formula": "TaPt3", "space_group": "P2_1/m", "share_of_atoms": 0.25, "formation_energy_eV_per_atom": -0.769, "structure_is_from": "the Materials Project"}], "energy_above_that_mixture_meV_per_atom": 6}, "notes_on_the_results": {"notes": ["The relaxed crystal is itself among the listed phases, one from Alexandria.", "No lower state came from starting with parallel spins.", "Its electrons could fill whole bands, but these overlap the next by at least 1.00 eV."]}, "run_times": {"relaxation_and_ground_state": ["The learned potential PET-MAD, first guess at the structure, which DFT may not use (8 atoms): 11 s on 4 vCPUs (AMD EPYC).", "Our DFT code, r²SCAN single point, 5 runs (8 atoms): from 14 s (294 k-points, light settings) to 21 s (294 k-points, spin-polarised, light settings) on 4 vCPUs, summing to 82 s.", "Our DFT code, r²SCAN relaxation (8 atoms, 294 k-points, 4 steps): 22 s on 4 vCPUs (AMD EPYC).", "Our DFT code, r²SCAN single point with band energies (8 atoms, 384 k-points, bands at 178 k-points): 19 s on 4 vCPUs (AMD EPYC).", "Our DFT code, r²SCAN single point with density of states (8 atoms, 144 k-points, 1,152-point k-mesh for the density of states): 14 s on 4 vCPUs (AMD EPYC).", "Our DFT code, r²SCAN+SOC single point with density of states (8 atoms, 144 k-points, 1,152-point k-mesh for the density of states): 19 s on 16 vCPUs (AMD EPYC).", "Together these used 15 vCPU-minutes."]}}